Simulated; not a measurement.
{"formula": "MnRuAs6", "space_group": "C2/m", "property": "band gap", "method": {"name": "HSE06, without phonons or spin–orbit coupling", "program": "dft", "known_error": "In our tests HSE06 closed several narrow gaps, of up to 0.3 eV, and an optical one of 0.75 eV. A zero can also be false where the real crystal has a lower symmetry."}, "notes": ["The run keeps the crystal's symmetry, so it could miss a gap that needs orbitals or charges to order.", "The remaining notes are on the crystal's structure and ground state.", "r²SCAN can give a metal moments that are too large, or that the real one lacks, and can choose the wrong order."], "caution": "The crystal's structure or ground state is in some doubt; see the notes after the results.", "values": {"band_gap_eV": 0.0}, "structure": {"cell": {"a": 12.097, "b": 8.551, "c": 8.574, "beta": 134.88}, "sites": [["Mn", "4e", 0.25, 0.25, 0], ["Ru", "4f", 0.25, 0.25, 0.5], ["As", "4i", 0.1428, 0, 0.7867], ["As", "4i", 0.1594, 0, 0.5145], ["As", "8j", 0.0049, 0.355, 0.355], ["As", "8j", 0.1444, 0.1503, 0.15]], "relaxed_in": "r²SCAN", "starting_structure": "a calculated one from the Alexandria database"}, "ground_state": {"method": "r²SCAN", "program": "dft", "energy_above_hull_meV_per_atom": 21, "band_gap_eV": 0.0, "magnetic_order": "ferromagnetic", "kind_of_order_is_decided_in_this_method": false}, "notes_on_the_results": {"notes": ["Neither spin has a gap at the Fermi level in HSE06.", "The remaining notes are on the crystal's structure and ground state.", "The magnetic order is undecided, since the lowest states are too close to rank with confidence."]}, "run_times": {"this_property": ["HSE06 single point with band energies (16 atoms, 60 k-points, bands at 7 k-points, spin-polarised): 2.1 min on 16 vCPUs (Intel Xeon).", "HSE06 single point (16 atoms, 60 k-points, spin-polarised): 3.6 min on 16 vCPUs (Intel Xeon).", "Together these used 92 vCPU-minutes."]}}